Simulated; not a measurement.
{"formula": "Tl2Mn3Cl8", "space_group": "C2/m", "property": "relaxed structure and formation energy", "method": {"name": "r²SCAN+U+rVV10 (U = 1.7 eV on Mn)", "program": "our DFT code", "known_error": "On oxides and halides with a U in our tests, it missed measured formation enthalpies by 0.03 eV per atom and volumes by 2% on average. Its competing phases and elements may have used any of our builds. Put on one zero, their energies agreed within 0.13 meV per atom in nine of ten, but about one magnetic run in fifty ended in another state."}, "notes": ["A learned potential took the relaxation's first steps, and DFT finished it. No distortion of lower symmetry was looked for, except any that an order of spins or orbitals brings, so the crystal may be unstable against one.", "The values with spin–orbit coupling rest on a further run, with no atom moved and the spins started along c. All the others leave it out. In our tests on six compounds, our DFT code and VASP differed by 0.01 eV per atom on average in the coupling's effect on the formation energy.", "The hull is built from a list of measured and predicted phases of these elements, in the same method. Most of those were relaxed by a learned potential and then loosely by DFT, which in a few left the potential's cell as it was.", "The energies of the metals with a U, and of O₂, F₂ and Cl₂, each have a shift that is fitted to measured formation enthalpies.", "A label such as Mn1 counts that element's sites, in the structure's order.", "The formation energy is relative to hcp Tl, Mn's fitted energy and Cl₂'s fitted energy.", "Our list of phases has no other structure of this formula, so none was compared.", "Its gap is called direct or indirect in the zone of the magnetic cell, which is twice as large as the crystal's primitive cell and folds its bands.", "In our tests on five chlorides and bromides, the gap in r²SCAN with a U was up to 1.5 eV too narrow.", "With spin–orbit coupling a gap in r²SCAN+U+rVV10 is usually too narrow, so it needn't be nearer the real one than the gap without.", "r²SCAN+U+rVV10 can choose the wrong magnetic order, or give one to a crystal that really has none."], "structure": {"cell": {"a": 15.258, "b": 7.496, "c": 6.521, "beta": 107.13}, "sites": [["Tl", "4i", 0.2649, 0, 0.8342], ["Mn", "2a", 0, 0, 0], ["Mn", "4h", 0, 0.2605, 0.5], ["Cl", "4i", 0.0962, 0, 0.3976], ["Cl", "4i", 0.394, 0, 0.5497], ["Cl", "8j", 0.0938, 0.2355, 0.8888]], "relaxed_in": "r²SCAN+U+rVV10 (U = 1.7 eV on Mn)", "before_relaxation": {"source": "a calculated one from the Alexandria database", "space_group": "C2/m", "cell": {"a": 15.468, "b": 7.663, "c": 6.594, "beta": 107.51}, "sites": [["Tl", "4i", 0.27, 0, 0.8332], ["Mn", "2a", 0, 0, 0], ["Mn", "4h", 0, 0.2593, 0.5], ["Cl", "4i", 0.0944, 0, 0.3973], ["Cl", "4i", 0.3975, 0, 0.546], ["Cl", "8j", 0.093, 0.2285, 0.8862]]}}, "values": {"formation_energy_eV_per_atom": -1.476, "energy_above_hull_meV_per_atom": 40, "band_gap_eV": 4.02, "gap_is_direct": false, "least_direct_gap_eV": 4.07, "density_g_per_cm3": 3.99, "volume_Å3_per_atom": 27.41, "magnetic_order": "antiferromagnetic", "kind_of_order_is_decided_in_this_method": true, "net_moment_μB_per_formula_unit": 0.0, "formation_energy_with_spin_orbit_eV_per_atom": -1.447, "band_gap_with_spin_orbit_eV": 3.75, "dimensions_of_bonding": 3, "is_polar": false, "nearest_neighbours_Å": {"Mn–Cl": 2.5, "Tl–Cl": 3.08}, "neighbours": {"Tl": "6 Cl at 3.08 to 3.26 Å [TlCl₆ trigonal prism]", "Mn1": "6 Cl (4 at 2.51 and 2 at 2.58 Å) [MnCl₆ octahedron, angles 85 to 95°]", "Mn2": "6 Cl (2 at 2.50, 2 at 2.52 and 2 at 2.64 Å) [MnCl₆ octahedron, angles 83 to 97°]", "Cl1": "3 Mn (1 at 2.58 and 2 at 2.64 Å) and 1 Tl at 3.23 Å", "Cl2": "2 Mn at 2.50 Å (92° apart) and 1 Tl at 3.08 Å", "Cl3": "2 Mn at 2.51 and 2.52 Å (98° apart) and 2 Tl at 3.09 and 3.26 Å"}, "shortest_distances_of_other_pairs_Å": {"Mn–Mn": 3.59}, "lowest_mixture_of_other_formulas": [{"formula": "TlMnCl3", "space_group": "Pnma", "share_of_atoms": 0.769, "formation_energy_eV_per_atom": -1.48, "structure_is_from": "the Materials Project"}, {"formula": "MnCl2", "space_group": "R-3m", "share_of_atoms": 0.231, "formation_energy_eV_per_atom": -1.635, "structure_is_from": "the Materials Project"}], "energy_above_that_mixture_meV_per_atom": 40}, "notes_on_the_results": {"notes": ["Through its 6 Cl, Tl shares edges with 2 Tl and 3 Mn, and corners with 7 Mn. Through its 6 Cl, Mn1 shares edges with 2 Tl and 4 Mn, and corners with 6 Tl. Through its 6 Cl, Mn2 shares edges with 2 Tl and 4 Mn, and corners with 4 Tl.", "The relaxed crystal is itself among the listed phases, one from Alexandria.", "Occupations of the d shells' natural orbitals, out of 1 for each spin, with U = 1.7 eV on Mn: Mn1, majority 1.00 × 3, 0.99 × 2 and minority 0.10, 0.09, 0.03, 0.02 × 2; Mn2, majority 1.00 × 3, 0.99 × 2 and minority 0.09 × 2, 0.03, 0.02 × 2."]}, "run_times": {"relaxation_and_ground_state": ["The learned potential PET-OMat, first guess at the structure, which DFT may not use (13 atoms): 9 s on 4 vCPUs (AMD EPYC).", "Our DFT code, r²SCAN+U+rVV10 single point, 8 runs (13 atoms, spin-polarised): from 20 s (24 k-points, light settings) to 32 s (30 k-points) on 4 vCPUs (Intel Xeon), summing to 3.5 min.", "Our DFT code, r²SCAN+U+rVV10 single point, 9 runs (spin-polarised, light settings): from 6 s (26 atoms, 12 k-points) to 29 s (52 atoms, 8 k-points) on 16 vCPUs, summing to 1.8 min.", "Our DFT code, r²SCAN+U+rVV10 relaxation, 5 runs (spin-polarised): from 9 s (13 atoms, 30 k-points, 6 steps) to 83 s (26 atoms, 64 k-points, 4 steps) on 16 vCPUs, summing to 2.4 min.", "Our DFT code, r²SCAN+U+rVV10 single point with band energies, 4 runs (26 atoms, spin-polarised): from 21 s (12 k-points, bands at 13 k-points) to 2.4 min (64 k-points, bands at 82 k-points) on 16 vCPUs (Intel Xeon), summing to 4.9 min.", "Our DFT code, r²SCAN+U+rVV10+SOC single point with band energies, 2 runs (26 atoms, 12 k-points): 51 s (with a search for the band edges over many further k-points) and 88 s (bands at 13 k-points) on 16 vCPUs (Intel Xeon).", "Together these used 3.3 vCPU-hours."]}}